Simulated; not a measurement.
{"formula": "C11H14CuN4O7", "space_group": "P-1", "property": "effective masses", "method": {"name": "r²SCAN+rVV10 without spin–orbit coupling or phonons, as the bare bands' conductivity masses, averaged over each edge's carriers at 300 K", "program": "The DFT code and BoltzTraP2 26.3.1"}, "notes": ["A carrier's mass is the harmonic mean over directions.", "The distance to the next band is the least at one k-point, among the states within 0.1 eV of the edge.", "The moments are held in their order, which a real crystal may have lost at 300 K. Another order, even of nearly the same energy, can halve or double a heavy mass.", "Values are capped at 50 mₑ. A heavier mass is only rough, and the interpolation's noise can make it far too light.", "Coordinates of k are in the reciprocal axes of the conventional cell.", "The remaining notes are on the crystal's structure and ground state.", "r²SCAN binds monovalent Cu in oxides too weakly against divalent Cu and the metal, by about 0.1 eV for each Cu atom in our test against measurement. So it makes Cu₂O unstable against CuO and Cu, though the real one is stable.", "Without a U, the gap in r²SCAN+rVV10 of a compound with moments on an open d shell can be several times too narrow.", "r²SCAN+rVV10 can choose the wrong magnetic order, or give one to a crystal that really has none."], "caution": "Some of these results are doubtful; see the notes after them.", "values": {"electron_mass_mₑ": "over 50", "electron_masses_by_direction_mₑ": {"at 3° from [1−10]": "over 50", "at 20° from [110]": "over 50", "at 6° from the normal to the ab plane": "over 50"}, "electron_density_of_states_mass_mₑ": 20, "effective_density_of_conduction_states_at_300_K_per_cm3": 2.2e+21, "conduction_bottom_at": "zone-boundary point k = (0.5, −0.5, 0)", "distance_to_the_next_conduction_band_of_its_spin_eV": 0.86, "hole_mass_mₑ": "over 50", "hole_masses_by_direction_mₑ": {"at 15° from b": "over 50", "at 26° from the normal to the bc plane": "over 50", "at 5° from the normal to the ab plane": "over 50"}, "hole_density_of_states_mass_mₑ": 15, "effective_density_of_valence_states_at_300_K_per_cm3": 1.4e+21, "valence_top_at": "zone-boundary point k = (0, 0, 0.5)", "distance_to_the_next_valence_band_of_its_spin_eV": 0.18}, "structure": {"cell": {"a": 7.403, "b": 9.576, "c": 11.001, "alpha": 108.44, "beta": 96.93, "gamma": 113.45}, "sites": [["Cu", "2i", 0.0293, 0.2565, 0.0406], ["C", "2i", 0.0578, 0.2817, 0.3034], ["C", "2i", 0.093, 0.6577, 0.7281], ["C", "2i", 0.1492, 0.1769, 0.8059], ["C", "2i", 0.2081, 0.6099, 0.6494], ["C", "2i", 0.2286, 0.6203, 0.0392], ["C", "2i", 0.2371, 0.6086, 0.9007], ["C", "2i", 0.2423, 0.1222, 0.7137], ["C", "2i", 0.2832, 0.0877, 0.9485], ["C", "2i", 0.3415, 0.5599, 0.7011], ["C", "2i", 0.3561, 0.5574, 0.8278], ["C", "2i", 0.3663, 0.057, 0.7503], ["O", "2i", 0.0989, 0.2718, 0.4117], ["O", "2i", 0.1279, 0.8155, 0.4176], ["O", "2i", 0.1246, 0.6915, 0.089], ["O", "2i", 0.1347, 0.2387, 0.2079], ["O", "2i", 0.3155, 0.5609, 0.0958], ["O", "2i", 0.3317, 0.6336, 0.3668], ["O", "2i", 0.3523, 0.1207, 0.4193], ["N", "2i", 0.1127, 0.6572, 0.8496], ["N", "2i", 0.1699, 0.1635, 0.9242], ["N", "2i", 0.2877, 0.0505, 0.0565], ["N", "2i", 0.3867, 0.0397, 0.8658], ["H", "2i", 0.0532, 0.2319, 0.785], ["H", "2i", 0.056, 0.7845, 0.4807], ["H", "2i", 0.194, 0.7434, 0.3931], ["H", "2i", 0.196, 0.6124, 0.5512], ["H", "2i", 0.2209, 0.133, 0.6188], ["H", "2i", 0.244, 0.1098, 0.1326], ["H", "2i", 0.258, 0.1661, 0.4061], ["H", "2i", 0.2686, 0.0115, 0.4201], ["H", "2i", 0.345, 0.6206, 0.2771], ["H", "2i", 0.4004, 0.0196, 0.082], ["H", "2i", 0.435, 0.5229, 0.6427], ["H", "2i", 0.4587, 0.5191, 0.8704], ["H", "2i", 0.4519, 0.0159, 0.6863], ["H", "2i", 0.4601, 0.7253, 0.4334]], "relaxed_in": "r²SCAN+rVV10", "starting_structure": "a measured one from the Crystallography Open Database"}, "ground_state": {"method": "r²SCAN+rVV10", "program": "dft", "energy_above_hull_meV_per_atom": 161, "magnetic_order": "antiferromagnetic", "kind_of_order_is_decided_in_this_method": false}, "notes_on_the_results": {"notes": ["Electrons, whose edge lies at the zone-boundary point k = (0.5, −0.5, 0): 290 mₑ at 3° from [1−10], 670 at 20° from [110] and 2200 at 6° from the normal to the ab plane, with a harmonic mean of 560. Their density-of-states mass, with all bands and valleys, is 19.7 mₑ. At the edge's own wavevector, the next band of its spin lies 0.86 eV higher. Among the states within 0.1 eV of the edge, that vertical distance is no smaller.", "Holes, whose edge lies at the zone-boundary point k = (0, 0, 0.5): 55 mₑ at 15° from b, 170 at 26° from the normal to the bc plane and 590 at 5° from the normal to the ab plane, with a harmonic mean of 120. Their density-of-states mass, with all bands and valleys, is 14.7 mₑ. At the edge's own wavevector, the next band of its spin lies 0.22 eV lower. Among the states within 0.1 eV of the edge, that vertical distance falls to about 0.18 eV.", "HSE06 puts the valence top at zone-boundary point k = (0.5, 0, −0.5), so the holes' masses may differ from these.", "The gap of these bands, 1.77 eV, is well under HSE06's, 3.68, but HSE06 can overstate the gaps of such compounds, so either may be the nearer.", "The remaining notes are on the crystal's structure and ground state.", "Its volume ends 8% smaller than in the measured structure from which it began. The calculation leaves out thermal and zero-point expansion.", "The magnetic order is undecided, since the lowest states are too close to rank with confidence."], "on_the_method": {"known_error": "We have no test on magnets or on crystals of molecules or on bands as narrow as its electrons' and holes', whose masses depend strongly on the functional, and whose real carriers often hop as small polarons."}}, "run_times": {"this_property": ["r²SCAN+rVV10 single point with band energies, 4 runs (74 atoms, 60 k-points, spin-polarised): from 91 s (bands at 51 k-points) to 13 min (bands at 320 k-points) on 16 vCPUs, summing to 30 min.", "BoltzTraP2, band interpolation and Boltzmann transport (74 atoms, 8 bands, 51 irreducible k-points): 4 s on 4 vCPUs (AMD EPYC).", "Together these used 8.1 vCPU-hours."]}}